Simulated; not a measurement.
{"formula": "Rb2Li2ThSe4", "space_group": "C2/m", "property": "electric field gradients and quadrupole couplings", "method": {"name": "r²SCAN+rVV10", "program": "dft", "known_error": "In our tests on 74 crystals, 83 quadrupole couplings of various elements lay typically 10% from the measured ones, and within 25% four times in five, though small ones can be far off."}, "notes": ["The gradients are for atoms at rest. Vzz is the tensor's principal value of largest size. A coupling is the size of eQVzz/h, for the isotope's tabulated quadrupole moment Q (Stone, IAEA, INDC(NDS)-0833, 2021). A site's number counts its element's sites in the structure's order.", "Spin–orbit coupling is left out, which can move the gradients at and beside Th. In our tests it moved some heavy elements' by next to nothing, and Bi's in Bi₂Se₃ by over half.", "We haven't compared a gradient at Th with measurement, so the known error doesn't cover it.", "The remaining notes are on the crystal's structure and ground state.", "The gap in r²SCAN+rVV10 is typically 20 to 30% too narrow, by our tests."], "caution": "Some of these results are doubtful; see the notes after them.", "structure": {"cell": {"a": 15.662, "b": 4.323, "c": 7.955, "beta": 109.87}, "sites": [["Rb", "4i", 0.1387, 0, 0.5637], ["Li", "4i", 0.3171, 0, 0.0121], ["Th", "2a", 0, 0, 0], ["Se", "4i", 0.1961, 0, 0.1671], ["Se", "4i", 0.4818, 0, 0.2348]], "relaxed_in": "r²SCAN+rVV10", "starting_structure": "a calculated one from the Alexandria database"}, "values": {"sites": {"Rb": {"Vzz_1e21_V_per_m2": -1.61, "asymmetry": 0.13, "isotope": "87Rb", "quadrupole_coupling_size_MHz": 5.21, "highest_NQR_line_MHz": 2.61}, "Li": {"Vzz_1e21_V_per_m2": -0.038, "asymmetry": 0.82, "Vzz_axis": "along b", "isotope": "7Li", "quadrupole_coupling_size_MHz": 0.037, "highest_NQR_line_MHz": 0.02}, "Th": {"Vzz_1e21_V_per_m2": 14.8, "asymmetry": 0.24, "isotope": "229Th", "quadrupole_coupling_size_MHz": 1110, "highest_NQR_line_MHz": 329}, "Se1": {"Vzz_1e21_V_per_m2": 2.77, "asymmetry": 0.46}, "Se2": {"Vzz_1e21_V_per_m2": -1.51, "asymmetry": 0.24}}}, "ground_state": {"method": "r²SCAN+rVV10", "program": "dft", "energy_above_hull_meV_per_atom": 0, "magnetic_order": "none"}, "notes_on_the_results": {"notes": ["Where the asymmetry is near 1, Vzz's sign and axis say little."]}, "run_times": {"this_property": ["r²SCAN+rVV10 single point with electric field gradients (9 atoms, 160 k-points): 22 s on 4 vCPUs (Intel Xeon)."]}}